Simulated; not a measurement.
{"formula": "ScCu4In", "space_group": "F-43m", "property": "shifts of the vibrations at Γ with pressure", "method": {"name": "harmonic modes at Γ, from force constants by perturbation theory in r²SCAN, in cells with 2% less and more volume, with the shape and atoms relaxed", "program": "The DFT code, with our own scripts for the modes and their slopes", "known_error": "In our only test on a metal, Sb, the slope was nearly twice the measured one, while in 14 insulators without moments, half of 62 measured slopes, all under 10 cm⁻¹ per GPa, were met within 0.4."}, "notes": ["A Grüneisen parameter is −d ln ν/d ln V, and a slope is that times the frequency over the bulk modulus, both at zero pressure and 0 K.", "In our tests, two codes' Grüneisen parameters differed by up to 0.15 for lines above 170 cm⁻¹, and mostly by up to 0.4 for those from 90 to 150, and none under 90 was compared. For a line near 90 cm⁻¹ that pressure softens fast, they were −5.9 and −4.4.", "In our tests on 20 non-magnetic metals in r²SCAN, 1.5 times the k-points along each axis changed the highest line's Grüneisen parameter by 3% or less in 18, and by 10 and 14% in the other two.", "The k-points can move a metal's low modes far: in our tests a denser mesh raised one by half in one metal, and made a large imaginary one real in another."], "caution": "Some of these results are doubtful; see the notes after them.", "values": {"highest_mode_slope_cm-1_per_GPa": 5.2, "highest_mode_gruneisen_parameter": 2.15, "least_gruneisen_parameter_of_modes_from_50_cm-1": 1.1, "modes": [{"frequency_cm-1": 108, "symmetry": "T1", "allowed_in": "neither Raman nor infrared", "gruneisen_parameter": 1.1, "slope_cm-1_per_GPa": 0.9, "kinetic_energy_and_motion": "Cu 100%"}, {"frequency_cm-1": 131, "symmetry": "T2", "allowed_in": "Raman and infrared", "gruneisen_parameter": 2.0, "slope_cm-1_per_GPa": 2.1, "kinetic_energy_and_motion": "In 60%, Cu 38%"}, {"frequency_cm-1": 179, "symmetry": "E", "allowed_in": "Raman", "gruneisen_parameter": 2.09, "slope_cm-1_per_GPa": 2.9, "kinetic_energy_and_motion": "Cu 100%"}, {"frequency_cm-1": 192, "symmetry": "T2", "allowed_in": "Raman and infrared", "gruneisen_parameter": 1.99, "slope_cm-1_per_GPa": 3.0, "kinetic_energy_and_motion": "Sc 80%"}, {"frequency_cm-1": 227, "symmetry": "T2", "allowed_in": "Raman and infrared", "gruneisen_parameter": 2.21, "slope_cm-1_per_GPa": 3.9, "kinetic_energy_and_motion": "Cu 92%"}, {"frequency_cm-1": 305, "symmetry": "A1", "allowed_in": "Raman", "gruneisen_parameter": 2.15, "slope_cm-1_per_GPa": 5.2, "kinetic_energy_and_motion": "Cu 100%"}], "bulk_modulus_GPa": 128}, "structure": {"cell": {"a": 7.014}, "sites": [["Sc", "4a", 0, 0, 0], ["Cu", "16e", 0.6252, 0.6252, 0.6252], ["In", "4c", 0.25, 0.25, 0.25]], "relaxed_in": "r²SCAN", "starting_structure": "a calculated one from the Materials Project"}, "ground_state": {"method": "r²SCAN", "program": "dft", "energy_above_hull_meV_per_atom": 0, "magnetic_order": "none"}, "notes_on_the_results": {"notes": ["If it's really a metal, free electrons largely hide the infrared lines.", "A separate calculation of its harmonic spectrum, by frozen waves, found no imaginary mode at its own wavevectors."]}, "run_times": {"this_property": ["r²SCAN relaxation in a fixed cell, 3 runs (6 atoms, 1,024 k-points): from 7 s (1 step) to 14 s (3 steps) on 4 vCPUs (AMD EPYC), summing to 31 s.", "r²SCAN DFPT Γ-point phonons with their ground state, 3 runs (6 atoms, 1,024 k-points): 3.4 to 4.5 min each on 16 vCPUs (AMD EPYC), summing to 12 min.", "Together these used 3.3 vCPU-hours."]}}